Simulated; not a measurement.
{"formula": "Rb2CrF8", "space_group": "C2/m", "property": "a calculation that gave no result", "of": {"calculation": "magnetocrystalline anisotropy", "settings": {"functional": "r2SCAN", "self-consistent": false}}, "method": {"name": "magnetocrystalline anisotropy, for the crystal as relaxed in r²SCAN", "program": "dft"}, "notes": ["The remaining notes are on the crystal's structure and ground state.", "r²SCAN can choose the wrong magnetic order, or give one to a crystal that really has none."], "caution": "The crystal's structure or ground state is in some doubt; see the notes after the results.", "structure": {"cell": {"a": 11.343, "b": 8.112, "c": 5.066, "beta": 114.14}, "sites": [["Rb", "4i", 0.3254, 0, 0.7], ["Cr", "2a", 0, 0, 0], ["F", "4i", 0.089, 0, 0.7914], ["F", "4i", 0.4315, 0, 0.3018], ["F", "8j", 0.1049, 0.1549, 0.226]], "relaxed_in": "r²SCAN", "starting_structure": "a calculated one from the Alexandria database"}, "ground_state": {"method": "r²SCAN", "program": "dft", "energy_above_hull_meV_per_atom": 41, "magnetic_order": "antiferromagnetic", "kind_of_order_is_decided_in_this_method": false}, "notes_on_the_results": {"notes": ["The anisotropy is not settled, since second variation comes out unstable, and self-consistent runs alone aren't made for an order of so low a symmetry. The finest k-mesh has 40 points, with a smearing of 0.05 eV. An unstable response may be the method's fault, or the calculated collinear order may be no minimum.", "The remaining notes are on the crystal's structure and ground state.", "The magnetic order is undecided, since the lowest states are too close to rank with confidence.", "Without a U, the gap in r²SCAN of a compound with moments on an open d shell can be several times too narrow."]}, "run_times": {"this_calculation": ["r²SCAN single point with force-theorem magnetic anisotropy, stopped by an error, 3 runs (22 atoms, 40 k-points, spin-polarised): 28 s to 1.9 min each on 16 vCPUs, summing to 4.0 min.", "r²SCAN single point (22 atoms, 40 k-points, spin-polarised): 26 s on 16 vCPUs (Intel Xeon).", "pymatgen, Ewald sums of magnetic dipoles: 1 s on 4 vCPUs (AMD EPYC).", "Together these used 72 vCPU-minutes."]}}